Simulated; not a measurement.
{"fragment": "SiH2", "formula": "SiH2", "covered_by": "Si*, 20 in the cell, or 14.8 a nm²", "face": "Mo₃Si(110)", "about": "Part of a network of reactions for the thermal atomic layer deposition of Mo3Si on itself. The slab was cut from the crystal at rev-vdW-DF2's lattice (a = 4.891 Å), and is 6.7 Å thick, with its lowest 44% of atoms held and Si outermost. In rev-vdW-DF2 it had the lowest surface energy of 15 endings of 5 low-index faces that aren't polar, each in its smallest cell, at chemical potentials midway between those of the film's equilibria with its two neighbouring solids. In rev-vdW-DF2's tests of this slab with Cl, CO and an adatom, a finer k-mesh than the energies' moved an energy of adsorption by up to 0.008 eV (0.5%), a wider cell (where the site was the same) by 0.005 eV (0.3%), and more held layers by 0.05 eV (3.1%), where the percentages are of those energies' mean size.", "method": "Plane-wave PAW DFT in our DFT code. rev-vdW-DF2 made the structures and vibrations, from starts that learned potentials proposed, and r²SCAN+rVV10, optB88-vdW and RPBE are single points on those structures. optB88-vdW is close kin to rev-vdW-DF2, so their agreement shows little. RPBE has no dispersion, so it binds large fragments too weakly, to the slab and to each other. A star marks what is adsorbed. Energies are electronic, with no zero-point energy unless they say so. PET-MAD ran with D3 dispersion. The slab is Mo48Si24, with its lowest 32 atoms held, in a cell of 1.35 nm² by 25 Å, with a dipole correction. Its k-mesh is 2×2 shifted for structures and 3×3 shifted for energies, which are extrapolated from a Gaussian smearing of 0.2 eV. Each energy had a search for lower electronic states. rev-vdW-DF2's also tested for a magnet, and the other methods have spin only where it found one. In a bond or a structure the slab's atoms are marked (s) and the layer's (l), and z is from the slab's highest atom under the layer alone. Atoms count as bonded within 1.22 times the sum of their covalent radii plus 0.1 Å, and hollows of different stacking aren't told apart. Wavenumbers are with the slab held still, so by the reduced mass the stretch of a bond to one of its atoms is too low, by up to about half where that atom is much the lighter. The layer is held still too, so the stretch of a heavy atom's bond to one of its light atoms can be several times too low. The layer serves as the surface. Its atoms stay near their places in the lowest arrangement found in which all touch the slab, and none of the slab's moves by over about 1.8 Å. Each energy is taken against that layer alone. Whatever the equation names is added to the whole layer. Whether such a layer would form, or last at a process's temperature, isn't tested here.", "the_layer_alone_in_rev-vdW-DF2": {"copies_by_their_bonds": {"Si to 3 Mo and 2 Si": 8, "Si to 2 Mo and 1 Si": 4, "Si to 1 Mo and 1 Si": 4, "Si to 2 Mo and 2 Si": 2, "Si to 1 Mo": 2}, "contacts_of_bonding_length_between_copies": {"Si–Si": 27}}, "known_errors": ["Against 9 binding energies of H, O and small molecules on Ru, Rh and Ir, derived from measurements, the mean absolute error was 0.33 eV (29% of the mean size) in rev-vdW-DF2, 0.49 (43%) in r²SCAN+rVV10, 0.33 (29%) in optB88-vdW and 0.29 (25%) in RPBE. In rev-vdW-DF2, all of them were too strong. RPBE's error is mostly that of NH₃ and two alkanes, which it binds too weakly or not at all. In rev-vdW-DF2, 7 differences between them of over 0.2 eV (0.61 on average) were 25% off, and 100% had the right sign. So rev-vdW-DF2 missed our pass mark (0.2 eV and 25%, with differences under 50% off and 85% right in sign). Trends between faces are barely tested. No measured case had a halogen, a precursor or a large ligand, or was on Mo or a compound.", "That check is of clean faces. Among spectators only two values were checked, water's binding among O on Ru and CO's barrier to burning among O on Rh (with 0.44 of a layer, against the measured 0.5), and the mean absolute error was 0.18 eV (20% of the mean size) in rev-vdW-DF2, 0.33 (37%) in r²SCAN+rVV10, 0.18 (21%) in optB88-vdW and 0.27 (30%) in RPBE. These are too few for a pass.", "A lower arrangement may exist. A fragment that is no step's reactant has seldom had such a start.", "Of 161 random states and tops on covered faces, a search twice as long from another seed found one lower by over 0.1 eV for 29 (18%), by 1.12 eV at most, and only a higher one for 25. It found one for 1 of the 2 that had none.", "In 14 random cases with no spin in the narrower cells, VASP's r²SCAN+rVV10 gave the saddles' heights over their two ends within 0.008 eV of this program's on average (1.0% of their mean size), and 0.04 eV at worst."], "search": "The learned potential PET-MAD relaxed 32 starts, and then 16 changes to the lowest. Another learned potential relaxed the lowest again, with more starts. DFT relaxed 5 of the proposed structures.", "reaction": "SiH4(g) → SiH2* + H2(g)", "its_energy_eV": {"covered": {"rev-vdW-DF2": -0.66, "r²SCAN+rVV10": -0.59, "optB88-vdW": -0.91, "RPBE": -0.29, "range": "0.62 eV, 101% of their mean size (0.32 eV without RPBE)", "signs": "agree"}, "clean": {"rev-vdW-DF2": -1.0, "r²SCAN+rVV10": -1.04, "optB88-vdW": -0.86, "RPBE": -0.6}}, "rise_from_the_clean_face_eV": {"rev-vdW-DF2": 0.34, "r²SCAN+rVV10": 0.45, "optB88-vdW": -0.05, "RPBE": 0.31, "range": "0.50 eV, 174% of their mean size (0.50 eV without RPBE)", "signs": "differ"}, "in_rev-vdW-DF2": {"bonded": "Si to 2 Si", "bonded_on_the_clean_face": "Si to 2 Mo and 2 Si; H to 1 Mo", "bonds_to_the_slab_Å": {"Si1–Si(l)": [2.35, 2.39]}, "own_bonds_Å": {"Si1–H2": 1.5, "Si1–H3": 1.5}, "bader_charge_e": 0.14, "bader_charges_e": {"Si1": 1.4, "H2": -0.63, "H3": -0.63}, "work_function_eV": {"the_layer_alone": 4.7, "with_it": 4.61}, "wavenumbers_cm-1": "92 272 283 397 561 605 875 2102 2125", "structure_Å": "Si1 0.00 0.00 3.74; H2 -1.08 -0.30 4.73; H3 1.30 0.18 4.46; Si(l) -0.19 1.86 2.31; Si(l) 0.17 -1.69 2.06"}, "doubts": ["Some of these results are doubtful; see the notes after them."], "notes_on_the_results": {"doubts": ["SiH2* moves distant atoms of the slab or the layer by up to 1.13 Å, so its energy may include a change of the face itself.", "In rev-vdW-DF2 1 of 5 starts of SiH2* didn't stay as they were. The lowest of those moved an atom of the surface by 1.6 Å, 0.40 eV above the given state."]}, "run_times": ["a search for a fragment's layers with the learned potential PET-MAD (104 atoms): 2,033 s on 16 vCPUs (AMD EPYC).", "anneals by molecular dynamics, and relaxations with a learned potential, and not DFT (92 atoms): 119 s on one shared H100.", "relaxations with a learned potential, and not DFT, 2 runs (92 to 95 atoms): 2 to 6 s each on one shared H100.", "rev-vdW-DF2 relaxation of a slab in our DFT code, 10 runs (92 to 95 atoms): 88 to 378 s each on 16 vCPUs (AMD EPYC, Intel Xeon).", "rev-vdW-DF2 single point on a slab in our DFT code, with a search for lower electronic states, 4 runs (92 to 95 atoms): 17 to 721 s each on 16 vCPUs (AMD EPYC, Intel Xeon).", "a search for a fragment's poses with the learned potential PET-MAD (95 atoms): 248 s on 16 vCPUs (Intel Xeon).", "r²SCAN+rVV10 single point on a slab in our DFT code, with a search for lower electronic states, 2 runs (92 to 95 atoms): 210 to 223 s each on 16 vCPUs (AMD EPYC, Intel Xeon).", "optB88-vdW single point on a slab in our DFT code, with a search for lower electronic states, 2 runs (92 to 95 atoms): 46 to 67 s each on 16 vCPUs (AMD EPYC).", "RPBE single point on a slab in our DFT code, with a search for lower electronic states, 2 runs (92 to 95 atoms): 72 to 129 s each on 16 vCPUs (Intel Xeon).", "rev-vdW-DF2 force constants of an adsorbate by finite differences in our DFT code (95 atoms): 550 s on 16 vCPUs (Intel Xeon)."]}